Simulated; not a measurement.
{"formula": "ZrTi2O6", "space_group": "Cm", "property": "lattice thermal conductivity", "of": {"temperature_K": 600}, "method": {"name": "the phonons' Boltzmann equation with three-phonon, four-phonon and isotope scattering, and wave-like tunnelling between branches, on forces from r²SCAN", "program": "The DFT code, phono3py 4.13 and FourPhonon 1.3, with our own scripts for the force constants", "known_error": "In our tests near 300 K, some in PBEsol, crystals that were too anharmonic for this method or had imaginary modes came out at 0.3 to 4 times the measured value."}, "notes": ["The crystal is taken as perfectly ordered, and any mixing of its elements on one kind of site, as in a solid solution, would usually lower the conductivity, and greatly if their masses differ widely.", "An element's sites are numbered in the order in which the structure lists them.", "Wavevectors q are in the reciprocal axes of the conventional cell.", "The remaining notes are on the crystal's structure and ground state.", "In a wide-gap oxide of Ti, V, Nb, Ta, Mo or W, the gap in r²SCAN is typically 0 to 15% below the measured edge of absorption, by our tests."], "caution": "Some of these results are doubtful; see the notes after them.", "structure": {"cell": {"a": 9.819, "b": 3.653, "c": 6.625, "beta": 118.86}, "sites": [["Zr", "2a", 0, 0, 0], ["Ti", "2a", 0.1547, 0, 0.6007], ["Ti", "2a", 0.7991, 0, 0.3573], ["O", "2a", 0.2382, 0, 0.3471], ["O", "2a", 0.3344, 0, 0.8723], ["O", "2a", 0.6215, 0, 0.0568], ["O", "2a", 0.6812, 0, 0.5496], ["O", "2a", 0.9464, 0, 0.2632], ["O", "2a", 0.9913, 0, 0.6725]], "relaxed_in": "r²SCAN", "starting_structure": "a calculated one from the Alexandria database"}, "values": {"conductivity_W_per_m_K": null}, "ground_state": {"method": "r²SCAN", "program": "dft", "energy_above_hull_meV_per_atom": 45, "magnetic_order": "none"}, "notes_on_the_results": {"notes": ["The conductivity isn't settled, since at 600 K the calculated widths of its phonons are on average 14.4% of their frequencies, and we trust this perturbation theory only up to 8%. The fitted force constants give no imaginary phonon.", "The solution itself came to 1.95 W/(m K), as a mean over directions. That and the figures below may be far off, and count as no values. In our tests, crystals that were too anharmonic mostly came out at 0.4 to 0.9 times their measured conductivities, but CuI at 4 times. The force constants were fitted to the forces in 158 randomly displaced supercells, with Born charges found by perturbation theory with r²SCAN.", "By direction, the solution came to 1.90 W/(m K) along a, 2.38 along b and 1.61 along c, and its principal values are 1.57, 1.91 and 2.38. The lowest lies 8° from the normal to a and b.", "The heat capacity is 3.29 MJ/(m³ K). In displacements as large as classical thermal motion's, the cubic forces are 20% of the harmonic ones. The strongest bonds set that figure, which says little of a loosely held atom. Over all the modes, most of which carry little heat, the phonons' widths are on average 14.4% of their frequencies. Four-phonon collisions make 17% of the scattering of those that carry the heat.", "Half of the heat is carried by phonons below 98 cm⁻¹, and nine tenths below 567, in a spectrum that reaches 869. Half is carried by free paths of over 1.1 nm, in modes that hold 1.6% of the heat capacity. Half is carried by phonons that are faster than 3.4 km/s, and half by those that live longer than 0.37 ps. These medians follow whichever modes still carry the heat, so more scattering can raise them.", "By frequency, in steps of 100 cm⁻¹ from zero, the shares of the heat are 50, 11, 9, 11, 6, 3, 3 and 4%, with 2% above 800. By branch, counted from the lowest at each wavevector, the first 6 carry 10, 26, 18, 3, 4 and 1%, and the other 21 together 38%.", "These are the 8 modes with the largest shares of the heat on this mesh of 1,050 wavevectors, each with its number of equivalent wavevectors, its frequency, speed and lifetime, and their joint share: branch 2 at q = (1/5, 0, −1/7), ×2, 36 cm⁻¹, 4.9 km/s, 13 ps, 5.9%; branch 3 at q = (1/5, 0, 0), ×2, 64 cm⁻¹, 7.9 km/s, 2.9 ps, 3.3%; branch 3 at q = (1/5, 0, −1/7), ×2, 65 cm⁻¹, 7.3 km/s, 3.0 ps, 3.0%; branch 3 at q = (0, 0, 1/7), ×2, 62 cm⁻¹, 7.4 km/s, 2.7 ps, 2.8%; branch 2 at q = (1/5, 0, 0), ×2, 28 cm⁻¹, 3.5 km/s, 7.6 ps, 1.7%; branch 2 at q = (0, 0, 1/7), ×2, 36 cm⁻¹, 5.3 km/s, 3.1 ps, 1.7%; branch 3 at q = (0, 1/15, 0), ×2, 51 cm⁻¹, 7.6 km/s, 2.0 ps, 1.7%; branch 3 at q = (1/5, 1/15, −1/7), ×4, 76 cm⁻¹, 6.4 km/s, 1.3 ps, 1.6%. The modes nearest Γ also stand for the longer waves that the mesh misses, so their shares, and those of the lowest frequencies, depend on the mesh. The four-phonon rates are sampled at random, so the lifetime and share of a mode that is scattered mostly that way can be far off.", "It would be 9% higher without four-phonon scattering, the same with one isotope of each element, and the same by relaxation times, which treat every collision as resisting the flow. Tunnelling between modes gives 59% of it, or 1.2 W/(m K), which is left out of the shares of the heat above. Our own correction for the longest sound waves, which phono3py's mesh samples poorly, gives 6% of the conductivity. In grains of 100 nm, whose walls scatter every phonon, it is 1.88 W/(m K), or 96% as much. Of the heat in those grains, tunnelling aside, half is carried below 128 cm⁻¹ and nine tenths below 588, and the lowest three branches carry 50%. With the bulk crystal's tunnelling, the conductivity within such a grain is 1.78 W/(m K) along a, 2.35 along b and 1.54 along c. Tunnelling isn't calculated again for the mean values without four-phonon scattering, with one isotope of each element and in grains, but is held at 1.2 W/(m K).", "By the fitted force constants, the lowest optical mode at Γ is 103 cm⁻¹, moving the atoms mostly along b, with 61% of its kinetic energy on Zr, 20% on O and 19% on Ti (15% on Ti1); and the lowest mode of the waves that double the cell, at the zone-boundary point q = (1, 0, 0), is 59 cm⁻¹, moving the atoms mostly along b, with 71% of its kinetic energy on Zr, 17% on Ti (11% on Ti2) and 11% on O.", "At 600 K its phonons are strongly damped. Heat then also shifts their frequencies, which is left out, and can change the value by a third or more.", "A separate calculation of its harmonic spectrum, by frozen waves, found no imaginary mode at its own wavevectors.", "The remaining notes are on the crystal's structure and ground state.", "Another structure of this formula, one from the Materials Project in space group P1, lies 12 meV per atom below the crystal."]}, "run_times": {"this_property": ["Drawing of randomly displaced supercells: 2 s on 4 vCPUs (AMD EPYC).", "r²SCAN single point, 152 runs: from 7 s (27 atoms, 8 k-points) to 23 s (45 atoms, 8 k-points) on 4 vCPUs (AMD EPYC), summing to 39 min.", "r²SCAN single point, 10 runs (45 atoms): from 8 s to 16 s (both of those: 12 k-points) on 16 vCPUs, summing to 1.7 min.", "r²SCAN DFPT permittivity and Born charges with their ground state (9 atoms, 108 k-points, further k-points of its own for the field's response): 9 s on 16 vCPUs (AMD EPYC).", "phono3py and FourPhonon, phonon Boltzmann transport with three-phonon scattering and randomly sampled four-phonon processes, after a fit of force constants to given forces (9 atoms, 1,050 three-phonon q-points): 5.3 min on 16 vCPUs (AMD EPYC).", "Together these used 4.5 vCPU-hours."]}}